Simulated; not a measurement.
{"material": "amorphous Al₀.₇Ta₀.₃O₁.₈ on Si₃Ge", "family": "amorphous insulators on silicon, germanium and other cubic channels", "design": {"channel": "Si3Ge", "host": "Al", "guest": "Ta", "share": 0.3, "nitrogen": 0}, "what": "one periodic stack of amorphous Al₀.₇Ta₀.₃O₁.₈ and Si₃Ge(001), with two interfaces", "formula": "Al32Ta14Ge24O99Si64", "method": "A stack is periodic, with two abrupt interfaces on Si₃Ge(001), and has no native oxide, interlayer, hydrogen or fixed charge. The insulator has just enough extra anions to take the electrons of the faces' cut bonds. The channel is an unstrained, ordered cell of eight atoms, and not a random alloy. The insulator was melted and quenched between the faces by the learned potential PET-MAD, with every mass set to 25 u, under restraints that keep the channel whole, its back bonds free of anions, the anions apart and the film unpolarised. Then r²SCAN relaxed it for up to about eight steps at one k-point, with the channel's inner planes held, and lined up the two sides by the potentials at their atoms. The insulator's edges are medians over 6 cells of the glass alone, which PET-MAD quenched and r²SCAN relaxed. They are from PBE0 with 1/ε∞ of exact exchange, in one snapshot of PET-MAD's zero-point and 300 K vibrations. The channel's edges are HSE06's at r²SCAN's lattice, with the valence edge raised as spin–orbit coupling raises r²SCAN's. The code is our DFT code, but for the channel's lattice and spin–orbit shift and the glass's ε∞, which are VASP's.", "check_against_measurements": {"summary": "This method failed its check, against internal photoemission from one group on 12 channels and photoemission from seven groups on silicon. Between channels, a change in the insulator's conduction edge over the channel's valence edge was 0.68 eV off (root mean square), where 0.5 was allowed and predicting no change gives 0.70. A change of insulator was 0.69 eV off for electrons, against 0.64, and 0.87 for holes, against 0.92. Without silica, both were about twice as far off as predicting no change. Against internal photoemission, the conduction edges of insulators other than silica lay 0.5 eV too low on silicon, on average, and 0.5 eV too high on germanium. Barriers for holes were 0.7 eV too high on average, and Al₂O₃'s and HfO₂'s on silicon 0.9 to 2.3 eV too high. Nine of the alloy channels weren't compared, SiGe among them. The channel's gap, which the barrier for electrons subtracts, is unchecked, as are the density, the permittivity and the bonds.", "properties": {}}, "caveats": ["The potential feels no long-range field, and it sets where the ions near the interface end up, and so the interface's dipole. Melting eight pairs again in r²SCAN moved their mean barriers by up to 0.7 eV, and the standard errors leave that out.", "A stack has a gap if r²SCAN gives it over 0.3 eV at its one k-point. The others are averaged in, and the mean is unsound if they are the majority.", "By our own rule, a cell is partly crystallised if its cations' strongest Bragg peak is over half a perfect crystal's. Glassy ones have 0.15 to 0.4 of it, and some lie between.", "The hybrid's gaps of these glasses can miss those of real films by about 2 eV either way. Silica's is 9.9 eV against a measured 8.9 (Afanas'ev and Stesmans, 2000)."], "against_photoemission": "This very pair wasn't compared. In the check's Al₂O₃ on Si, the insulator's conduction edge over the channel's valence edge is 1.37 eV below the median of 4 series of measurements (whose values span 0.6 eV), and the barrier for holes is 1.87 eV above the median of 6 series of measurements (whose values span 1.0 eV). This design may miss by another amount.", "this_stack": {"electron_barrier_ev": null, "hole_barrier_ev": null, "r2scan_gap_at_one_k_point_ev": 0.628}, "mean_of_all_stacks": {"electron_barrier_ev": null, "hole_barrier_ev": null, "percent_with_a_gap": 90.0}, "partly_crystallised": false, "strongest_bragg_peak_of_the_cations": 0.311, "mean_atom_of_the_channel_faces": {"bonds_to_insulator_anions": 2.0, "bonds_to_insulator_cations": 0.0, "bonds_along_the_face": 0.0, "share_with_under_four_bonds": 0.0}, "largest_force_left_ev_angstrom": 0.064, "quench_ps": 13.8, "structure_from_learned_potential": {"lattice_angstrom": [[10.99, 0.0, 0.0], [0.0, 10.99, 0.0], [0.0, 0.0, 33.331]], "sites_fractional": [["Si", 0.9719, 0.9655, 0.4121], ["Si", 0.2679, 0.2536, 0.4194], ["Si", 0.0229, 0.5143, 0.4143], ["Si", 0.2235, 0.721, 0.4135], ["Si", 0.5196, 0.0188, 0.4154], ["Si", 0.7355, 0.2107, 0.4145], ["Si", 0.4631, 0.4676, 0.4147], ["Si", 0.766, 0.7653, 0.4166], ["Ge", 0.1244, 0.3624, 0.3752], ["Si", 0.3777, 0.1243, 0.374], ["Ge", 0.1188, 0.8627, 0.3718], ["Si", 0.369, 0.6164, 0.3726], ["Ge", 0.6215, 0.3643, 0.3766], ["Si", 0.8731, 0.1138, 0.3709], ["Ge", 0.6204, 0.8679, 0.3744], ["Si", 0.8763, 0.6236, 0.3748], ["Si", 0.9972, 0.2451, 0.3314], ["Ge", 0.249, 0.9986, 0.3321], ["Si", 0.9936, 0.7438, 0.3295], ["Ge", 0.2449, 0.4936, 0.3302], ["Si", 0.4981, 0.2477, 0.3308], ["Ge", 0.7448, 0.9933, 0.3295], ["Si", 0.4953, 0.7444, 0.3317], ["Ge", 0.7473, 0.4971, 0.3331], ["Si", 0.1236, 0.1264, 0.2885], ["Si", 0.3764, 0.3736, 0.2885], ["Si", 0.1236, 0.6264, 0.2885], ["Si", 0.3764, 0.8736, 0.2885], ["Si", 0.6236, 0.1264, 0.2885], ["Si", 0.8764, 0.3736, 0.2885], ["Si", 0.6236, 0.6264, 0.2885], ["Si", 0.8764, 0.8736, 0.2885], ["Si", 0.9986, 0.0014, 0.2482], ["Si", 0.2514, 0.2486, 0.2482], ["Si", 0.9986, 0.5014, 0.2482], ["Si", 0.2514, 0.7486, 0.2482], ["Si", 0.4986, 0.0014, 0.2482], ["Si", 0.7514, 0.2486, 0.2482], ["Si", 0.4986, 0.5014, 0.2482], ["Si", 0.7514, 0.7486, 0.2482], ["Ge", 0.1236, 0.3736, 0.207], ["Si", 0.3764, 0.1264, 0.207], ["Ge", 0.1236, 0.8736, 0.207], ["Si", 0.3764, 0.6264, 0.207], ["Ge", 0.6236, 0.3736, 0.207], ["Si", 0.8764, 0.1264, 0.207], ["Ge", 0.6236, 0.8736, 0.207], ["Si", 0.8764, 0.6264, 0.207], ["Si", 0.9986, 0.2486, 0.1649], ["Ge", 0.2514, 0.0014, 0.1649], ["Si", 0.9986, 0.7486, 0.1649], ["Ge", 0.2514, 0.5014, 0.1649], ["Si", 0.4986, 0.2486, 0.1649], ["Ge", 0.7514, 0.0014, 0.1649], ["Si", 0.4986, 0.7486, 0.1649], ["Ge", 0.7514, 0.5014, 0.1649], ["Si", 0.1236, 0.1264, 0.1237], ["Si", 0.3764, 0.3736, 0.1237], ["Si", 0.1236, 0.6264, 0.1237], ["Si", 0.3764, 0.8736, 0.1237], ["Si", 0.6236, 0.1264, 0.1237], ["Si", 0.8764, 0.3736, 0.1237], ["Si", 0.6236, 0.6264, 0.1237], ["Si", 0.8764, 0.8736, 0.1237], ["Si", 0.9953, 0.0037, 0.0867], ["Si", 0.2524, 0.2525, 0.0846], ["Si", 0.9985, 0.5057, 0.0811], ["Si", 0.254, 0.7468, 0.0824], ["Si", 0.5032, 0.0005, 0.0819], ["Si", 0.7487, 0.2539, 0.0828], ["Si", 0.4969, 0.5082, 0.0831], ["Si", 0.753, 0.7512, 0.0814], ["Ge", 0.1342, 0.3814, 0.0422], ["Si", 0.388, 0.1413, 0.0446], ["Ge", 0.118, 0.8762, 0.048], ["Si", 0.3878, 0.6375, 0.0382], ["Ge", 0.6256, 0.3869, 0.0426], ["Si", 0.8838, 0.133, 0.0454], ["Ge", 0.6306, 0.8782, 0.0377], ["Si", 0.8849, 0.6391, 0.0381], ["Si", 0.0262, 0.2339, 0.0057], ["Ge", 0.229, 0.0303, 0.0134], ["Si", 0.9997, 0.7824, 0.998], ["Ge", 0.2868, 0.4824, 0.9982], ["Si", 0.4981, 0.2732, 0.0007], ["Ge", 0.7898, 0.9945, 0.9991], ["Si", 0.5251, 0.744, 0.993], ["Ge", 0.7352, 0.5298, 0.9975], ["O", 0.5086, 0.5378, 0.4541], ["Al", 0.0901, 0.2893, 0.5567], ["Al", 0.0956, 0.9502, 0.8775], ["O", 0.3932, 0.3643, 0.9821], ["Al", 0.923, 0.9898, 0.5765], ["Al", 0.6882, 0.0592, 0.8315], ["Al", 0.7777, 0.7323, 0.6854], ["O", 0.2667, 0.7896, 0.4536], ["O", 0.1999, 0.2145, 0.8377], ["O", 0.8904, 0.1073, 0.6112], ["O", 0.9564, 0.2948, 0.9685], ["O", 0.2381, 0.038, 0.8948], ["Ta", 0.7491, 0.5098, 0.5516], ["O", 0.3515, 0.728, 0.8212], ["O", 0.6699, 0.1937, 0.6086], ["O", 0.6287, 0.1139, 0.428], ["Al", 0.359, 0.8794, 0.482], ["O", 0.272, 0.4779, 0.7943], ["Ta", 0.381, 0.9526, 0.9259], ["O", 0.2411, 0.5331, 0.9491], ["O", 0.4105, 0.8633, 0.8785], ["Ta", 0.4235, 0.909, 0.8247], ["Al", 0.1037, 0.5885, 0.6728], ["Al", 0.0688, 0.9505, 0.729], ["O", 0.3214, 0.155, 0.697], ["O", 0.1248, 0.1349, 0.9901], ["Al", 0.7021, 0.82, 0.7775], ["Al", 0.1763, 0.2079, 0.7106], ["Al", 0.6434, 0.1483, 0.9251], ["O", 0.4974, 0.3366, 0.8063], ["O", 0.5713, 0.0405, 0.6741], ["O", 0.464, 0.7588, 0.5031], ["O", 0.1837, 0.3662, 0.7209], ["O", 0.8495, 0.2748, 0.6655], ["O", 0.9751, 0.4758, 0.6768], ["O", 0.1032, 0.6528, 0.571], ["Al", 0.7266, 0.7886, 0.6079], ["O", 0.1888, 0.4053, 0.554], ["O", 0.3512, 0.5995, 0.5775], ["O", 0.0901, 0.7407, 0.9634], ["O", 0.6847, 0.822, 0.7255], ["O", 0.7743, 0.9469, 0.8039], ["Al", 0.1896, 0.1021, 0.7973], ["Ta", 0.8164, 0.4406, 0.7042], ["O", 0.7791, 0.0583, 0.9495], ["O", 0.0713, 0.7251, 0.646], ["O", 0.3657, 0.3628, 0.4301], ["O", 0.0994, 0.5964, 0.7315], ["O", 0.841, 0.6937, 0.6319], ["Al", 0.7409, 0.3187, 0.857], ["O", 0.4668, 0.8194, 0.9561], ["O", 0.0739, 0.0126, 0.8256], ["Ta", 0.2888, 0.0172, 0.5779], ["Ta", 0.4325, 0.2499, 0.7272], ["Al", 0.7375, 0.5536, 0.7884], ["O", 0.5645, 0.1844, 0.7517], ["O", 0.5957, 0.2046, 0.9741], ["O", 0.1259, 0.6159, 0.427], ["O", 0.1149, 0.0981, 0.7466], ["O", 0.3814, 0.8617, 0.5717], ["Ta", 0.5349, 0.1586, 0.6379], ["Al", 0.2035, 0.5309, 0.5827], ["O", 0.9721, 0.4532, 0.4545], ["Al", 0.2041, 0.6936, 0.8413], ["O", 0.2947, 0.9792, 0.7988], ["Ta", 0.9754, 0.6808, 0.7615], ["O", 0.7193, 0.4259, 0.8177], ["O", 0.0163, 0.087, 0.9018], ["O", 0.0405, 0.02, 0.4524], ["O", 0.9781, 0.3176, 0.596], ["Al", 0.5806, 0.8862, 0.6889], ["O", 0.7282, 0.5724, 0.6894], ["O", 0.3471, 0.3718, 0.8745], ["O", 0.2593, 0.9764, 0.5148], ["O", 0.824, 0.8631, 0.575], ["O", 0.4391, 0.8279, 0.6869], ["O", 0.7294, 0.2046, 0.8168], ["O", 0.0242, 0.2478, 0.509], ["Ta", 0.9375, 0.4099, 0.9255], ["O", 0.6522, 0.2789, 0.8966], ["O", 0.154, 0.796, 0.8828], ["O", 0.0818, 0.6852, 0.8068], ["O", 0.0081, 0.5587, 0.9181], ["O", 0.8104, 0.7041, 0.7928], ["O", 0.5942, 0.7205, 0.5928], ["O", 0.5426, 0.8238, 0.7916], ["Al", 0.0433, 0.3681, 0.6426], ["O", 0.2252, 0.9721, 0.6261], ["Al", 0.1079, 0.8871, 0.6522], ["O", 0.9152, 0.7371, 0.7114], ["O", 0.4996, 0.0639, 0.9238], ["O", 0.5096, 0.2864, 0.6721], ["Al", 0.9363, 0.9274, 0.8165], ["O", 0.4166, 0.1133, 0.5969], ["O", 0.2645, 0.6107, 0.6842], ["O", 0.7008, 0.7156, 0.4572], ["O", 0.7305, 0.0547, 0.8813], ["O", 0.1488, 0.4841, 0.6312], ["O", 0.3521, 0.6727, 0.7473], ["O", 0.0019, 0.9925, 0.6808], ["Al", 0.9112, 0.3341, 0.4807], ["O", 0.8633, 0.6298, 0.558], ["Ta", 0.3364, 0.3373, 0.8199], ["O", 0.2753, 0.9551, 0.97], ["O", 0.8687, 0.8692, 0.4289], ["Ta", 0.2696, 0.5086, 0.7356], ["O", 0.6027, 0.5866, 0.5296], ["O", 0.694, 0.8432, 0.6546], ["O", 0.9298, 0.9014, 0.8704], ["O", 0.814, 0.4018, 0.5169], ["Ta", 0.9722, 0.7291, 0.5943], ["O", 0.2066, 0.5789, 0.8777], ["O", 0.5322, 0.0356, 0.8294], ["O", 0.872, 0.5229, 0.7543], ["Al", 0.1313, 0.6634, 0.9194], ["O", 0.4576, 0.971, 0.4563], ["O", 0.8854, 0.3482, 0.8774], ["O", 0.1236, 0.3299, 0.9098], ["O", 0.1785, 0.1462, 0.5596], ["O", 0.7978, 0.4733, 0.952], ["O", 0.3089, 0.2188, 0.773], ["O", 0.0293, 0.8954, 0.6023], ["Al", 0.8684, 0.0186, 0.9038], ["Al", 0.2377, 0.4437, 0.9039], ["Al", 0.1454, 0.1815, 0.8889], ["Al", 0.9499, 0.1333, 0.6599], ["Ta", 0.1147, 0.0872, 0.4975], ["O", 0.592, 0.5989, 0.7782], ["O", 0.8139, 0.245, 0.4534], ["O", 0.2184, 0.1858, 0.4604], ["Ta", 0.4592, 0.7137, 0.5603], ["O", 0.9891, 0.8723, 0.7678], ["O", 0.7163, 0.3575, 0.7389], ["O", 0.6219, 0.6386, 0.9801], ["O", 0.18, 0.8592, 0.7028], ["O", 0.0817, 0.2248, 0.6668], ["O", 0.748, 0.4156, 0.5975], ["O", 0.9002, 0.8818, 0.9818], ["Al", 0.645, 0.2998, 0.7838], ["Al", 0.816, 0.2688, 0.6108], ["Al", 0.3126, 0.7581, 0.7034], ["O", 0.9935, 0.0186, 0.5312], ["Al", 0.4621, 0.6789, 0.7848], ["Al", 0.5757, 0.6518, 0.4801], ["O", 0.4184, 0.4233, 0.73]]}, "structure_after_r2scan": {"lattice_angstrom": [[10.99, 0.0, 0.0], [0.0, 10.99, 0.0], [0.0, 0.0, 33.331]], "sites_fractional": [["Si", 0.9677, 0.9661, 0.4092], ["Si", 0.2651, 0.2564, 0.4167], ["Si", 0.0202, 0.5165, 0.4122], ["Si", 0.2209, 0.7219, 0.4111], ["Si", 0.5171, 0.0209, 0.4134], ["Si", 0.7325, 0.2116, 0.4122], ["Si", 0.4604, 0.4688, 0.4124], ["Si", 0.7634, 0.7664, 0.4144], ["Ge", 0.1202, 0.3637, 0.3742], ["Si", 0.3753, 0.1253, 0.3731], ["Ge", 0.1174, 0.8648, 0.3705], ["Si", 0.3678, 0.618, 0.3715], ["Ge", 0.6195, 0.3661, 0.3759], ["Si", 0.871, 0.1159, 0.3696], ["Ge", 0.617, 0.8686, 0.3736], ["Si", 0.8736, 0.6243, 0.3739], ["Si", 0.9963, 0.2446, 0.3302], ["Ge", 0.2488, 0.9992, 0.331], ["Si", 0.9926, 0.7435, 0.3288], ["Ge", 0.2444, 0.4935, 0.3294], ["Si", 0.4976, 0.2477, 0.3302], ["Ge", 0.744, 0.9929, 0.3287], ["Si", 0.4944, 0.744, 0.3306], ["Ge", 0.7467, 0.4972, 0.3321], ["Si", 0.1236, 0.1264, 0.2885], ["Si", 0.3764, 0.3736, 0.2885], ["Si", 0.1236, 0.6264, 0.2885], ["Si", 0.3764, 0.8736, 0.2885], ["Si", 0.6236, 0.1264, 0.2885], ["Si", 0.8764, 0.3736, 0.2885], ["Si", 0.6236, 0.6264, 0.2885], ["Si", 0.8764, 0.8736, 0.2885], ["Si", 0.9986, 0.0014, 0.2482], ["Si", 0.2514, 0.2486, 0.2482], ["Si", 0.9986, 0.5014, 0.2482], ["Si", 0.2514, 0.7486, 0.2482], ["Si", 0.4986, 0.0014, 0.2482], ["Si", 0.7514, 0.2486, 0.2482], ["Si", 0.4986, 0.5014, 0.2482], ["Si", 0.7514, 0.7486, 0.2482], ["Ge", 0.1236, 0.3736, 0.207], ["Si", 0.3764, 0.1264, 0.207], ["Ge", 0.1236, 0.8736, 0.207], ["Si", 0.3764, 0.6264, 0.207], ["Ge", 0.6236, 0.3736, 0.207], ["Si", 0.8764, 0.1264, 0.207], ["Ge", 0.6236, 0.8736, 0.207], ["Si", 0.8764, 0.6264, 0.207], ["Si", 0.9986, 0.2486, 0.1649], ["Ge", 0.2514, 0.0014, 0.1649], ["Si", 0.9986, 0.7486, 0.1649], ["Ge", 0.2514, 0.5014, 0.1649], ["Si", 0.4986, 0.2486, 0.1649], ["Ge", 0.7514, 0.0014, 0.1649], ["Si", 0.4986, 0.7486, 0.1649], ["Ge", 0.7514, 0.5014, 0.1649], ["Si", 0.1236, 0.1264, 0.1237], ["Si", 0.3764, 0.3736, 0.1237], ["Si", 0.1236, 0.6264, 0.1237], ["Si", 0.3764, 0.8736, 0.1237], ["Si", 0.6236, 0.1264, 0.1237], ["Si", 0.8764, 0.3736, 0.1237], ["Si", 0.6236, 0.6264, 0.1237], ["Si", 0.8764, 0.8736, 0.1237], ["Si", 0.9969, 0.0016, 0.0861], ["Si", 0.252, 0.2531, 0.0841], ["Si", 0.9991, 0.505, 0.0808], ["Si", 0.2534, 0.7469, 0.0823], ["Si", 0.5026, 0.0009, 0.0817], ["Si", 0.7489, 0.2528, 0.0826], ["Si", 0.4985, 0.5058, 0.0828], ["Si", 0.753, 0.7512, 0.0809], ["Ge", 0.1319, 0.3804, 0.0406], ["Si", 0.3866, 0.1403, 0.0437], ["Ge", 0.1194, 0.8751, 0.046], ["Si", 0.3855, 0.6342, 0.0381], ["Ge", 0.625, 0.3829, 0.0414], ["Si", 0.8833, 0.1308, 0.0447], ["Ge", 0.6299, 0.8788, 0.0368], ["Si", 0.8849, 0.6375, 0.0371], ["Si", 0.0254, 0.2306, 0.0048], ["Ge", 0.2288, 0.0313, 0.0121], ["Si", 0.9995, 0.7803, 0.9966], ["Ge", 0.2869, 0.4801, 0.9971], ["Si", 0.4951, 0.2713, 0.9994], ["Ge", 0.7926, 0.9903, 0.9986], ["Si", 0.525, 0.7381, 0.9944], ["Ge", 0.7331, 0.5284, 0.9979], ["O", 0.5082, 0.5377, 0.4518], ["Al", 0.0858, 0.2853, 0.5546], ["Al", 0.0956, 0.9379, 0.8767], ["O", 0.3915, 0.3627, 0.9796], ["Al", 0.9198, 0.9854, 0.5736], ["Al", 0.6874, 0.0456, 0.8308], ["Al", 0.7724, 0.7224, 0.684], ["O", 0.2632, 0.7916, 0.4512], ["O", 0.2002, 0.202, 0.8357], ["O", 0.8881, 0.1023, 0.6087], ["O", 0.9541, 0.289, 0.9669], ["O", 0.2377, 0.0252, 0.8915], ["Ta", 0.7407, 0.5068, 0.5491], ["O", 0.3458, 0.7143, 0.8198], ["O", 0.6668, 0.1888, 0.606], ["O", 0.6268, 0.1147, 0.4262], ["Al", 0.356, 0.8804, 0.4795], ["O", 0.2668, 0.4648, 0.7916], ["Ta", 0.3853, 0.9394, 0.9258], ["O", 0.2418, 0.5289, 0.9468], ["O", 0.4059, 0.8503, 0.8772], ["Ta", 0.4198, 0.895, 0.8239], ["Al", 0.098, 0.5831, 0.6711], ["Al", 0.0622, 0.9399, 0.7267], ["O", 0.3186, 0.1499, 0.6945], ["O", 0.1233, 0.1329, 0.9879], ["Al", 0.6985, 0.8102, 0.7766], ["Al", 0.1736, 0.1994, 0.7099], ["Al", 0.6423, 0.1402, 0.9244], ["O", 0.489, 0.3198, 0.7991], ["O", 0.5696, 0.0298, 0.6698], ["O", 0.4595, 0.7585, 0.5002], ["O", 0.1761, 0.3596, 0.7181], ["O", 0.8457, 0.2667, 0.6635], ["O", 0.9698, 0.4685, 0.6746], ["O", 0.0925, 0.6434, 0.5685], ["Al", 0.7215, 0.7824, 0.6062], ["O", 0.1866, 0.3995, 0.5526], ["O", 0.3431, 0.5993, 0.5751], ["O", 0.0888, 0.735, 0.9618], ["O", 0.6805, 0.8139, 0.7247], ["O", 0.7738, 0.9336, 0.8026], ["Al", 0.1875, 0.0885, 0.7954], ["Ta", 0.8116, 0.4306, 0.7019], ["O", 0.7762, 0.0529, 0.9484], ["O", 0.0663, 0.7194, 0.6437], ["O", 0.3617, 0.3657, 0.4282], ["O", 0.0932, 0.589, 0.7291], ["O", 0.8366, 0.6873, 0.6303], ["Al", 0.7421, 0.3049, 0.8543], ["O", 0.4659, 0.8098, 0.956], ["O", 0.0732, 0.9991, 0.8236], ["Ta", 0.2845, 0.0144, 0.575], ["Ta", 0.4296, 0.2414, 0.7258], ["Al", 0.7299, 0.5386, 0.7856], ["O", 0.5632, 0.1685, 0.7474], ["O", 0.5883, 0.2032, 0.9708], ["O", 0.1239, 0.6168, 0.4248], ["O", 0.1102, 0.0863, 0.7446], ["O", 0.3777, 0.8609, 0.5674], ["Ta", 0.5317, 0.1516, 0.6352], ["Al", 0.198, 0.5264, 0.5806], ["O", 0.9715, 0.4546, 0.4528], ["Al", 0.1981, 0.6812, 0.8405], ["O", 0.2955, 0.9681, 0.796], ["Ta", 0.9692, 0.6703, 0.7601], ["O", 0.7152, 0.4098, 0.8146], ["O", 0.0162, 0.0742, 0.9005], ["O", 0.0372, 0.0211, 0.4498], ["O", 0.9754, 0.3135, 0.5946], ["Al", 0.5768, 0.8789, 0.688], ["O", 0.7234, 0.5623, 0.6871], ["O", 0.3485, 0.3687, 0.8709], ["O", 0.2556, 0.9772, 0.5122], ["O", 0.8193, 0.8594, 0.5741], ["O", 0.4344, 0.8226, 0.6875], ["O", 0.7272, 0.1896, 0.8138], ["O", 0.018, 0.2478, 0.5071], ["Ta", 0.9257, 0.4033, 0.9253], ["O", 0.6497, 0.2642, 0.8926], ["O", 0.1512, 0.7828, 0.8813], ["O", 0.0754, 0.6735, 0.8052], ["O", 0.0062, 0.5464, 0.9193], ["O", 0.802, 0.6891, 0.7903], ["O", 0.5863, 0.7216, 0.5906], ["O", 0.5413, 0.8056, 0.7919], ["Al", 0.042, 0.3609, 0.6414], ["O", 0.222, 0.9648, 0.623], ["Al", 0.1048, 0.881, 0.6494], ["O", 0.9101, 0.7276, 0.7098], ["O", 0.5038, 0.0498, 0.9209], ["O", 0.5071, 0.2761, 0.6706], ["Al", 0.9355, 0.9154, 0.816], ["O", 0.4121, 0.1105, 0.5941], ["O", 0.2589, 0.6053, 0.6826], ["O", 0.6977, 0.7172, 0.4552], ["O", 0.7341, 0.0424, 0.8795], ["O", 0.1451, 0.4789, 0.6296], ["O", 0.3478, 0.6629, 0.746], ["O", 0.9967, 0.984, 0.6783], ["Al", 0.9084, 0.3358, 0.4781], ["O", 0.8511, 0.6293, 0.5563], ["Ta", 0.3307, 0.325, 0.8178], ["O", 0.2759, 0.9597, 0.9675], ["O", 0.8651, 0.8711, 0.4267], ["Ta", 0.2645, 0.4996, 0.7333], ["O", 0.5944, 0.5874, 0.5275], ["O", 0.6869, 0.8296, 0.6537], ["O", 0.9297, 0.8894, 0.8693], ["O", 0.8096, 0.4063, 0.5134], ["Ta", 0.9657, 0.7243, 0.5923], ["O", 0.1983, 0.5644, 0.8755], ["O", 0.5322, 0.0192, 0.827], ["O", 0.8677, 0.5106, 0.752], ["Al", 0.1313, 0.6495, 0.9197], ["O", 0.4552, 0.9725, 0.4544], ["O", 0.8829, 0.3429, 0.8754], ["O", 0.131, 0.3146, 0.9084], ["O", 0.1739, 0.1435, 0.5577], ["O", 0.7873, 0.4671, 0.9507], ["O", 0.2987, 0.2087, 0.7691], ["O", 0.0256, 0.8896, 0.5995], ["Al", 0.8683, 0.0058, 0.9041], ["Al", 0.2373, 0.4327, 0.9027], ["Al", 0.147, 0.1673, 0.8886], ["Al", 0.9463, 0.1262, 0.6576], ["Ta", 0.1109, 0.0882, 0.4943], ["O", 0.5827, 0.5787, 0.7758], ["O", 0.8112, 0.2466, 0.4512], ["O", 0.2133, 0.1886, 0.4581], ["Ta", 0.4539, 0.7102, 0.5571], ["O", 0.9844, 0.8608, 0.7661], ["O", 0.7118, 0.3453, 0.7363], ["O", 0.6216, 0.6356, 0.979], ["O", 0.1746, 0.8508, 0.7005], ["O", 0.0782, 0.2165, 0.6654], ["O", 0.7444, 0.4102, 0.5945], ["O", 0.9016, 0.8797, 0.9783], ["Al", 0.642, 0.2836, 0.781], ["Al", 0.8123, 0.2641, 0.6087], ["Al", 0.308, 0.7504, 0.7027], ["O", 0.9898, 0.0161, 0.5286], ["Al", 0.4571, 0.6645, 0.784], ["Al", 0.5722, 0.6532, 0.4775], ["O", 0.4119, 0.4163, 0.7256]]}, "definitions": "The barrier for holes is the channel's valence edge less the insulator's, and that for electrons is the insulator's conduction edge less the channel's. By our own rule, the glass's valence edge passes over one filled level for every 20 anions, which in oxides usually puts it 0.2 to 0.7 eV under the highest, and with nitrogen can put it further. Its conduction edge passes over up to as many empty levels that are spread over fewer than ten atoms.", "notes_on_the_results": {"why_null": "On silicon, melts by this potential put the conduction edges of Al₂O₃, AlN and ZrO₂ 0.9 to 1.7 eV below those from internal photoemission. Si₃Ge wasn't compared, but its faces are mostly silicon, so its barriers are left null too where the cations are mostly Al or mostly Zr."}, "run_times": ["r²SCAN and HSE06 on the channel's crystal in our DFT code (8 atoms): 120 s on 16 vCPUs (Intel Xeon).", "melt, quench and vibrations of the glass with PET-MAD, 6 runs (112 atoms): 2,034 to 2,178 s each on 4 vCPUs (AMD EPYC).", "r²SCAN relaxation of the glass in our DFT code, 6 runs (112 atoms): 104 to 454 s each on 16 vCPUs (AMD EPYC, Intel Xeon).", "levels of the glass in our DFT code, once with HSE06 and twice with dielectric-dependent PBE0, 6 runs (112 atoms): 170 to 621 s each on 16 vCPUs (AMD EPYC, Intel Xeon).", "melt and quench of the insulator on the channel with PET-MAD, 10 runs (233 atoms): 605 to 1,490 s each on 16 vCPUs (AMD EPYC, Intel Xeon).", "r²SCAN relaxation of the stack in our DFT code, 10 runs (233 atoms): 104 to 267 s each on 16 vCPUs (AMD EPYC, Intel Xeon)."]}